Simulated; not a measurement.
{"formula": "SrAlF6", "space_group": "R-3m", "property": "relaxed structure and formation energy", "method": {"name": "r²SCAN", "program": "dft", "known_error": "On oxides and halides in our tests, it missed measured formation enthalpies by 0.07 eV per atom and volumes by 1% on average. Its competing phases and elements may have used any of our builds. Put on one zero, their energies agreed within 0.13 meV per atom in nine of ten, but about one magnetic run in fifty ended in another state."}, "notes": ["A learned potential took the relaxation's first steps, and DFT finished it. No distortion of lower symmetry was looked for, except any that an order of spins or orbitals brings, so the crystal may be unstable against one.", "The hull is built from a list of measured and predicted phases of these elements, in the same method. Most of those were relaxed by a learned potential and then loosely by DFT, which in a few left the potential's cell as it was.", "The states at the Fermi level are averaged over about 0.1 eV.", "The formation energy is relative to fcc Sr (ferromagnetic in r²SCAN, unlike the real metal; the moments lower that metal by about 8 meV per Sr atom), fcc Al and F₂ molecules.", "Our list of phases has no other structure of this formula, so none was compared.", "r²SCAN can give a metal moments that are too large, or that the real one lacks, and can choose the wrong order."], "caution": "Some of these results are doubtful; see the notes after them.", "values": {"formation_energy_eV_per_atom": -3.462, "energy_above_hull_meV_per_atom": 94, "cohesive_energy_eV_per_atom": 4.79, "band_gap_eV": 0.0, "states_at_fermi_level_per_eV_per_atom": 0.49, "unenhanced_sommerfeld_coefficient_mJ_per_K2_per_mol_of_atoms": 1.15, "density_g_per_cm3": 3.94, "volume_Å3_per_atom": 12.05, "magnetic_order": "ferromagnetic", "kind_of_order_is_decided_in_this_method": false, "net_moment_μB_per_formula_unit": 1.0, "dimensions_of_bonding": 3, "is_polar": false, "nearest_neighbours_Å": {"Al–F": 1.79, "Sr–F": 2.59}, "neighbours": {"Sr": "12 F (6 at 2.59 and 6 at 2.76 Å)", "Al": "6 F at 1.79 Å [AlF₆ octahedron, angles 87 to 93°]", "F": "1 Al at 1.79 Å and 2 Sr at 2.59 and 2.76 Å"}, "shortest_distances_of_other_pairs_Å": {"Sr–Al": 3.45}, "lowest_mixture_of_other_formulas": [{"formula": "SrAlF5", "space_group": "P2_1/c", "share_of_atoms": 0.875, "formation_energy_eV_per_atom": -4.056, "structure_is_from": "the Materials Project"}, {"formula": "F2", "space_group": "C2/c", "share_of_atoms": 0.125, "formation_energy_eV_per_atom": -0.048, "structure_is_from": "the Materials Project"}], "energy_above_that_mixture_meV_per_atom": 94}, "structure": {"cell": {"a": 6.955, "c": 6.902}, "sites": [["Sr", "3a", 0, 0, 0], ["Al", "3b", 0, 0, 0.5], ["F", "18h", 0.1184, 0.8816, 0.6577]], "relaxed_in": "r²SCAN", "before_relaxation": {"source": "a calculated one from the Alexandria database", "space_group": "R-3m", "cell": {"a": 7.059, "c": 7.037}, "sites": [["Sr", "3a", 0, 0, 0], ["Al", "3b", 0, 0, 0.5], ["F", "18h", 0.1181, 0.8819, 0.6568]]}}, "notes_on_the_results": {"notes": ["Through its 12 F, Sr shares faces with 2 Al, edges with 6 Sr, and corners with 6 Al. Through its 6 F, Al shares faces with 2 Sr, and corners with 6 Sr.", "The magnetic order is undecided, since the lowest states are too close to rank with confidence.", "The crystal's carriers and moments are those of holes in its anions' p bands. A functional without exact exchange spreads such holes too far, and so can a hybrid on the same symmetric structure. A real crystal would probably trap them, on single anions or in bonds between two, and not be a magnetic metal."]}, "run_times": {"relaxation_and_ground_state": ["The learned potential PET-MAD, first guess at the structure, which DFT may not use (8 atoms): 14 s on 4 vCPUs (AMD EPYC).", "r²SCAN single point, 13 runs: from 5 s (8 atoms, 100 k-points, spin-polarised) to 19 s (8 atoms, 250 k-points, spin-polarised, light settings) on 4 vCPUs (AMD EPYC), summing to 2.7 min.", "r²SCAN single point, 4 runs (spin-polarised): from 8 s (8 atoms, 250 k-points, light settings) to 17 s (32 atoms, 80 k-points, light settings) on 16 vCPUs (AMD EPYC), summing to 44 s.", "r²SCAN relaxation, 2 runs (spin-polarised): 9 s (8 atoms, 432 k-points, 6 steps) and 13 s (16 atoms, 8×8×8 k-mesh, 4 steps) on 16 vCPUs (AMD EPYC).", "r²SCAN single point with band energies, 2 runs (8 atoms, 1,024 k-points, spin-polarised): 5 s (bands at 3 k-points) and 11 s (bands at 248 k-points) on 16 vCPUs (AMD EPYC).", "Together these used 34 vCPU-minutes."]}}